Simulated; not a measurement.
{"formula": "CaAu4Ge2", "space_group": "C2/m", "property": "orbital make-up of the electronic states", "method": {"name": "r²SCAN, with Löwdin's projections of the states", "program": "our DFT code", "known_error": "In our tests on 61 crystals, our DFT code and VASP agreed within 0.05 eV on a centre and 1 point on a share nine times in ten, but another choice of orbitals often changes a share by 10 to 60% of itself, and typically moves a centre by 0.1 eV, or by 0.3 for an early metal's d and 0.7 for a metal's p."}, "notes": ["Our DFT code projects the states on free atoms' orbitals, made orthogonal by Löwdin's method, and our own script averages over energy, so counts and shares are approximate.", "A shell's centre is the mean energy of the middle 80% of its filled states, over all its element's atoms, and its marks are the means around their 10% and 90% points. Its count includes its share of the bonds, so a formally empty shell has one too.", "Energies are from the Fermi level, and states are counted down to −12 eV, or −17 for Ge 4s and Ge 4p. A shell may have gaps between its marks, so its centre is a mean and needn't be a level. Weight in a distant band can pull a mark far out, and the centre too.", "Densities of states are of both spins, and are converged to about 5%, except beside narrow peaks and in dips. Those at the Fermi level are averaged over about 0.1 eV, so beside a steep edge they take in its tail.", "The rest of the states lies in shells that aren't named, such as most elements' outer s, or in no orbital, as between the atoms. Most metals' empty p shells aren't projected on, so their neighbours' counts and shares take in part of that weight.", "The empty d shell of Ca is projected on for the shares, and not for the counts.", "The d shell of Ca is wide enough to take in part of the neighbours' states, so its weight at the Fermi level can be too high.", "These states are calculated without spin–orbit coupling, which would split Au 5d."], "values": {"filled_shells": {"Au 5d": {"electrons_per_atom": 9.7, "centre_eV": -4.67, "lower_mark_eV": -6.0, "upper_mark_eV": -3.2}, "Ge 4s": {"electrons_per_atom": 1.5, "centre_eV": -9.12, "lower_mark_eV": -11.2, "upper_mark_eV": -2.7}, "Ge 4p": {"electrons_per_atom": 3.2, "centre_eV": -3.69, "lower_mark_eV": -7.0, "upper_mark_eV": -0.8}}, "states_at_the_fermi_level_per_eV_per_atom": 0.19, "mean_states_per_eV_per_atom_in_ranges_from_the_fermi_level": {"−1.5 to 0 eV": 0.34, "−0.3 to 0 eV": 0.2, "0 to 0.3 eV": 0.19, "0 to 1.5 eV": 0.3}, "shares_at_the_fermi_level_percent": {"Ge 4p": 37, "Au 5d": 15, "Ca 3d": 11, "Ge 4s": 7, "the rest": 31}, "states_at_the_fermi_level_per_eV_per_atom_of_its_element": {"Ca 3d": 0.14, "Au 5d": 0.049, "Ge 4s": 0.046, "Ge 4p": 0.24}}, "structure": {"cell": {"a": 7.576, "b": 5.935, "c": 6.685, "beta": 106.25}, "sites": [["Ca", "2a", 0, 0, 0], ["Au", "8j", 0.1674, 0.2449, 0.6701], ["Ge", "4i", 0.4541, 0, 0.8009]], "relaxed_in": "r²SCAN", "starting_structure": "a calculated one from the Alexandria database"}, "ground_state": {"method": "r²SCAN", "program": "our DFT code", "energy_above_hull_meV_per_atom": 31, "magnetic_order": "none"}, "notes_on_the_results": {"notes": ["Within 1.5 eV of the Fermi level the density of states, per eV and atom and averaged over about 0.1 eV, is highest (0.48) at −1.35 eV. Within 1.5 eV of the Fermi level it is lowest (0.18) at +0.15 eV."]}, "run_times": {"this_property": ["Our DFT code, r²SCAN single point with density of states, 2 runs (7 atoms, 384 k-points, 1,960-point k-mesh for the density of states): 24 to 25 s each on 16 vCPUs (AMD EPYC).", "Of these, the runs added for the analysis of the shells (methods run: r²SCAN) used 6.7 vCPU-minutes.", "Of these, the runs added for the analysis of the Fermi level (methods run: r²SCAN) used 6.4 vCPU-minutes.", "A calculation may also rest on runs that weren't added for it."]}}